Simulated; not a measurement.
{"formula": "Ru2NbSn", "space_group": "I4/mmm", "property": "a calculation that gave no result", "of": {"calculation": "magnetocrystalline anisotropy", "settings": {"functional": "r2SCAN", "self-consistent": false}}, "method": {"name": "magnetocrystalline anisotropy, for the crystal as relaxed in r²SCAN", "program": "dft"}, "notes": ["The remaining notes are on the crystal's structure and ground state.", "The magnetic orders were compared without spin–orbit coupling, which is strong on Ru, and can change which is lowest.", "r²SCAN can give a metal moments that are too large, or that the real one lacks, and can choose the wrong order."], "caution": "The crystal's structure or ground state is in some doubt; see the notes after the results.", "structure": {"cell": {"a": 4.57, "c": 6.172}, "sites": [["Ru", "4d", 0, 0.5, 0.25], ["Nb", "2a", 0, 0, 0], ["Sn", "2b", 0, 0, 0.5]], "relaxed_in": "r²SCAN", "starting_structure": "a calculated one from the Open Quantum Materials Database"}, "ground_state": {"method": "r²SCAN", "program": "dft", "energy_above_hull_meV_per_atom": 44, "magnetic_order": "antiferromagnetic"}, "notes_on_the_results": {"notes": ["The anisotropy is not settled, since the spins' response to spin–orbit coupling could not be solved.", "The remaining notes are on the crystal's structure and ground state.", "The crystal's relaxation began in space group Fm-3m with 4 atoms in the primitive cell, and didn't keep that symmetry.", "Another structure of this formula, one from OQMD in space group I4/mmm too, with much the same sites, lies 23 meV per atom below the crystal.", "Against the structure on which the magnetic orders were first compared, the lowest one's relaxation strains the crystal by up to 3.0%."]}, "run_times": {"this_calculation": ["r²SCAN single point with force-theorem magnetic anisotropy, stopped by an error (8 atoms, 384 k-points, spin-polarised): 25 s on 16 vCPUs (Intel Xeon)."]}}